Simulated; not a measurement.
{"formula": "MgHfIrZn", "space_group": "F-43m", "property": "Mössbauer parameters", "of": {"nucleus": "193Ir"}, "method": {"name": "r²SCAN", "program": "dft", "known_error": "In our tests its isomer shifts missed 7 measured ones by 0.12 mm/s on average, of a range of 2.5, but none was in an alloy."}, "notes": ["The parameters are for atoms at rest. They are calculated with harder PAW data than usual. Velocities are for the γ ray of 73 keV.", "The isomer shift is against Ir metal, from the density at the nucleus by a straight line that is fitted to the measured shifts of 7 sites. So few sites make the known error itself unsure, and five of them are complex ions, which we calculated in salts of our own choice.", "The values leave out spin–orbit coupling."], "values": {"sites": {"Ir": {"isomer_shift_mm_per_s": 1.59, "quadrupole_splitting_mm_per_s": 0}}}, "structure": {"cell": {"a": 6.415}, "sites": [["Mg", "4a", 0, 0, 0], ["Hf", "4b", 0.5, 0.5, 0.5], ["Ir", "4c", 0.25, 0.25, 0.25], ["Zn", "4d", 0.75, 0.75, 0.75]], "relaxed_in": "r²SCAN", "starting_structure": "a calculated one from the Alexandria database"}, "ground_state": {"method": "r²SCAN", "program": "dft", "energy_above_hull_meV_per_atom": 76, "magnetic_order": "none"}, "notes_on_the_results": {"notes": ["By Löwdin's projections, Ir's d orbitals hold 8.27 electrons. These counts move charge from anions to cations, so they compare only between sites with like neighbours, and to about 0.03 electron."]}, "run_times": {"this_property": ["r²SCAN single point with electric field gradients, 2 runs (4 atoms, 800 eV cutoff): 51 s (18×18×18 k-mesh) and 1.8 min (25×25×25 k-mesh) on 4 vCPUs (AMD EPYC).", "r²SCAN single point (4 atoms, 15×15×15 k-mesh): 16 s on 4 vCPUs (AMD EPYC).", "Together these used 12 vCPU-minutes."]}}